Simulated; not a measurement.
{"formula": "CoPdAl2", "space_group": "P4/mmm", "property": "orbital make-up of the electronic states", "method": {"name": "r²SCAN, with Löwdin's projections of the states", "program": "our DFT code", "known_error": "In our tests on 61 crystals, our DFT code and VASP agreed within 0.05 eV on a centre and 1 point on a share nine times in ten, but another choice of orbitals often changes a share by 10 to 60% of itself, and typically moves a centre by 0.1 eV, or by 0.3 for an early metal's d and 0.7 for a metal's p."}, "notes": ["Our DFT code projects the states on free atoms' orbitals, made orthogonal by Löwdin's method, and our own script averages over energy, so counts and shares are approximate.", "A shell's centre is the mean energy of the middle 80% of its filled states, over all its element's atoms, and its marks are the means around their 10% and 90% points. Its count includes its share of the bonds, so a formally empty shell has one too.", "Energies are from the Fermi level, and states are counted down to −12 eV, or −17 for Al 3p. A shell may have gaps between its marks, so its centre is a mean and needn't be a level. Weight in a distant band can pull a mark far out, and the centre too.", "Densities of states are of both spins, and are converged to about 5%, except beside narrow peaks and in dips. Those at the Fermi level are averaged over about 0.1 eV, so beside a steep edge they take in its tail.", "The rest of the states lies in shells that aren't named, such as most elements' outer s, or in no orbital, as between the atoms. Most metals' empty p shells aren't projected on, so their neighbours' counts and shares take in part of that weight.", "The remaining notes are on the crystal's structure and ground state.", "r²SCAN puts the magnetic metals Cr, Fe and Co too low in energy beside many of their compounds, so one that has been made can seem unstable, most of all where that element is among its competing phases.", "r²SCAN can give a metal moments that are too large, or that the real one lacks, and can choose the wrong order."], "structure": {"cell": {"a": 2.944, "c": 5.933}, "sites": [["Co", "1a", 0, 0, 0], ["Pd", "1b", 0, 0, 0.5], ["Al", "2h", 0.5, 0.5, 0.227]], "relaxed_in": "r²SCAN", "starting_structure": "a calculated one from the Alexandria database"}, "values": {"filled_shells": {"Co 3d": {"electrons_per_atom": 8.0, "centre_eV": -2.07, "lower_mark_eV": -4.0, "upper_mark_eV": -0.9}, "Pd 4d": {"electrons_per_atom": 9.3, "centre_eV": -4.22, "lower_mark_eV": -6.2, "upper_mark_eV": -2.3}, "Al 3p": {"electrons_per_atom": 2.3, "centre_eV": -4.37, "lower_mark_eV": -8.2, "upper_mark_eV": -1.1}}, "states_at_the_fermi_level_per_eV_per_atom": 0.26, "mean_states_per_eV_per_atom_in_ranges_from_the_fermi_level": {"−1.5 to 0 eV": 0.57, "−0.3 to 0 eV": 0.3, "0 to 0.3 eV": 0.25, "0 to 1.5 eV": 0.33}, "shares_at_the_fermi_level_percent": {"Al 3p": 35, "Co 3d": 32, "Pd 4d": 17, "the rest": 16}, "states_at_the_fermi_level_per_eV_per_atom_of_its_element": {"Co 3d": 0.34, "Pd 4d": 0.18, "Al 3p": 0.19}}, "ground_state": {"method": "r²SCAN", "program": "our DFT code", "energy_above_hull_meV_per_atom": 15, "magnetic_order": "ferromagnetic"}, "notes_on_the_results": {"notes": ["Within 1.5 eV of the Fermi level the density of states, per eV and atom and averaged over about 0.1 eV, is highest (1.01) at the lower end of that range. Within 1.5 eV of the Fermi level it is lowest (0.24) at +0.30 eV."]}, "run_times": {"this_property": ["Our DFT code, r²SCAN single point with density of states (4 atoms, 864 k-points, 5,324-point k-mesh for the density of states, spin-polarised): 37 s on 4 vCPUs (AMD EPYC)."]}}